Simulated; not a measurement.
{"formula": "Li3TlIn2O6", "space_group": "C2/m", "property": "refractive index and optical absorption", "method": {"name": "r²SCAN by independent particles, moved to HSE06's gap, without excitons, local fields, phonons or spin–orbit coupling", "program": "dft", "known_error": "In our tests on 54 crystals with direct gaps over 1.2 eV, it missed the refractive index measured below the gap by 3% on average, while Abbe numbers were about a quarter too high, and absorption near the edge was often only half the measured."}, "notes": ["If p, d or f levels of Tl form a band edge, spin–orbit coupling mixes them, which can brighten a weak or forbidden transition, though not one that parity forbids, and can shrink the spread between polarisations.", "The onsets share the error of HSE06's gap. In our tests on 31 oxides and halides of Zn, Cd, Ga, In, Ge, Sn or Sb, HSE06's gap was nearly always narrower than the measured one, by 0.55 eV on average.", "The remaining notes are on the crystal's structure and ground state.", "The gap of an oxide of Zn, Cd, In or tetravalent Sn in r²SCAN is often half the real one."], "structure": {"cell": {"a": 5.559, "b": 9.675, "c": 5.337, "beta": 109.87}, "sites": [["Li", "2a", 0, 0, 0], ["Li", "4g", 0, 0.3248, 0], ["Tl", "2d", 0, 0.5, 0.5], ["In", "4h", 0, 0.1663, 0.5], ["O", "4i", 0.2327, 0, 0.7428], ["O", "8j", 0.2479, 0.1734, 0.2573]], "relaxed_in": "r²SCAN", "starting_structure": "a calculated one from the Alexandria database"}, "values": {"refractive_index_at_long_wavelengths": 2.01, "electronic_permittivity": 4.03, "refractive_index_at_589_nm": 2.07, "refractive_index_at_589_nm_by_polarisation": {"perpendicular to the ab plane": 2.03, "along a": 2.09, "along b": 2.09}, "birefringence_at_long_wavelengths": 0.06, "birefringence_at_589_nm": 0.06, "abbe_number": 21, "onset_of_direct_absorption_at_1_per_μm_eV": 3.51, "onset_above_band_gap_eV": 0.48, "onset_of_direct_absorption_at_10_per_μm_eV": 4.04, "direct_absorption_at_589_nm_per_μm": 0, "efficiency_of_an_ideal_solar_cell_0.5_μm_thick_by_direct_absorption_percent": 1.2}, "ground_state": {"method": "r²SCAN", "program": "dft", "energy_above_hull_meV_per_atom": 31, "magnetic_order": "none"}, "notes_on_the_results": {"notes": ["Every transition is moved up by 0.88 eV, which makes the least direct gap 3.17 eV, as in HSE06. The band gap in HSE06 is 3.03 eV, and without phonons nothing is absorbed between the two.", "The transition across r²SCAN's least direct gap, at Γ, is forbidden or nearly so: its Kane energy 2|p|²/m is under 0.01 eV. The first transition at that point whose mean Kane energy is 1 eV or more lies 0.32 eV higher.", "Direct absorption that is under 1 per μm, but can still matter in a thick piece, begins at the least direct gap of 3.17 eV.", "Some polarisation reaches 1 per μm at 3.48 eV, and at 3.78 eV all of them do, a spread of 0.30 eV. The first polarisation lies nearly perpendicular to the ab plane and the last at 3° from a, 86° apart.", "Up to 10 eV, the mean ε₂, smoothed by 0.1 eV, has peaks of 2.9 at 4.9 eV, 3.9 at 6.7 eV and 4.2 at 9.4 eV.", "Sunlight (AM1.5G) offers 1.7 mA/cm² above the band gap of 3.03 eV, of which a film 500 nm thick on a mirror, with no reflection at its front, absorbs 0.5 by direct transitions. With only the radiative loss of a perfect absorber with that gap, a film's efficiency would be 1.2%."]}, "run_times": {"this_property": ["HSE06 single point with band energies (12 atoms, 80 k-points, bands at 4 k-points): 9 s on 16 vCPUs (AMD EPYC).", "r²SCAN single point with independent-particle optics (12 atoms, 135 k-points, 74 bands, k·p interpolation between the k-points): 35 s on 4 vCPUs (Intel Xeon).", "r²SCAN single point with independent-particle optics (12 atoms, 135 k-points, 1 k-point for the optics, 17 empty bands): 10 s on 4 vCPUs (Intel Xeon).", "Together these used 5.4 vCPU-minutes."]}}